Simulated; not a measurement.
{"formula": "SrCo2B2", "space_group": "I4/mmm", "property": "orbital make-up of the electronic states", "method": {"name": "r²SCAN, with Löwdin's projections of the states", "program": "our DFT code", "known_error": "In our tests on 61 crystals, our DFT code and VASP agreed within 0.05 eV on a centre and 1 point on a share nine times in ten, but another choice of orbitals often changes a share by 10 to 60% of itself, and typically moves a centre by 0.1 eV, or by 0.3 for an early metal's d and 0.7 for a metal's p."}, "notes": ["Our DFT code projects the states on free atoms' orbitals, made orthogonal by Löwdin's method, and our own script averages over energy, so counts and shares are approximate.", "A shell's centre is the mean energy of the middle 80% of its filled states, over all its element's atoms, and its marks are the means around their 10% and 90% points. Its count includes its share of the bonds, so a formally empty shell has one too.", "Energies are from the Fermi level, and states are counted down to −12 eV, or −17 for B 2p. A shell may have gaps between its marks, so its centre is a mean and needn't be a level. Weight in a distant band can pull a mark far out, and the centre too.", "Densities of states are of both spins, and are converged to about 5%, except beside narrow peaks and in dips. Those at the Fermi level are averaged over about 0.1 eV, so beside a steep edge they take in its tail.", "The rest of the states lies in shells that aren't named, such as most elements' outer s, or in no orbital, as between the atoms. Most metals' empty p shells aren't projected on, so their neighbours' counts and shares take in part of that weight.", "The empty d shell of Sr is projected on for the shares, and not for the counts.", "The d shell of Sr is wide enough to take in part of the neighbours' states, so its weight at the Fermi level can be too high."], "structure": {"cell": {"a": 3.603, "c": 10.498}, "sites": [["Sr", "2a", 0, 0, 0], ["Co", "4d", 0, 0.5, 0.25], ["B", "4e", 0, 0, 0.3213]], "relaxed_in": "r²SCAN", "starting_structure": "a calculated one, made by putting other elements into a structure from the Materials Project or the Crystallography Open Database and relaxing it with the learned potential PET-OMat"}, "values": {"filled_shells": {"Co 3d": {"electrons_per_atom": 7.9, "centre_eV": -2.32, "lower_mark_eV": -4.5, "upper_mark_eV": -0.8}, "B 2p": {"electrons_per_atom": 2.7, "centre_eV": -3.32, "lower_mark_eV": -5.4, "upper_mark_eV": -1.6}}, "states_at_the_fermi_level_per_eV_per_atom": 0.22, "mean_states_per_eV_per_atom_in_ranges_from_the_fermi_level": {"−1.5 to 0 eV": 0.82, "−0.3 to 0 eV": 0.3, "0 to 0.3 eV": 0.22, "0 to 1.5 eV": 0.44}, "shares_at_the_fermi_level_percent": {"Co 3d": 53, "B 2p": 24, "Sr 4d": 17, "the rest": 6}, "states_at_the_fermi_level_per_eV_per_atom_of_its_element": {"Sr 4d": 0.19, "Co 3d": 0.29, "B 2p": 0.13}}, "ground_state": {"method": "r²SCAN", "program": "our DFT code", "energy_above_hull_meV_per_atom": 0, "magnetic_order": "none"}, "notes_on_the_results": {"notes": ["Within 1.5 eV of the Fermi level the density of states, per eV and atom and averaged over about 0.1 eV, is highest (1.35) at −1.45 eV. It stays above half of that from −1.88 to −0.53 eV, which reaches beyond those 1.5 eV. Within 1.5 eV of the Fermi level it is lowest (0.17) at +0.05 eV."]}, "run_times": {"this_property": ["Our DFT code, r²SCAN single point with density of states, 2 runs (5 atoms, 10×10×10 k-mesh, 19×19×19 k-mesh for the density of states): 22 to 26 s each on 4 vCPUs (AMD EPYC).", "Of these, the runs added for the analysis of the shells (methods run: r²SCAN) used 88 vCPU-seconds.", "Of these, the runs added for the analysis of the Fermi level (methods run: r²SCAN) used 1.7 vCPU-minutes.", "A calculation may also rest on runs that weren't added for it."]}}